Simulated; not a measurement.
{"formula": "Sb2Te3", "space_group": "R-3m", "property": "an insulator's band gap by Slater's half-occupation idea, a semilocal stand-in for GW", "method": {"name": "the DFT-1/2 method, starting from the crystal as relaxed in r²SCAN+rVV10", "program": "VASP 6.6.1; Quantum ESPRESSO 7.5 for the free atoms' tabulated potentials", "run_in": "PBEsol-1/2", "in_general": "Ferreira, Marques and Teles's method (2008) adds to PBEsol the change in an atom's potential on losing half an electron, cut off to give the widest gap. It is self-consistent, without spin–orbit coupling. Against Tran and Blaha's measured gaps (2017), ours average 0.3 eV too wide for 32 semiconductors (at worst 1.0), and too narrow for five wide-gap oxides (0.5), seven wide-gap halides (1.0), and copper(I) oxide and halides (0.9). Quantum ESPRESSO's atomic code gives that change in the potential, and VASP the levels. Our own scripts trim the change, add it to the PAW data, choose the shells and radii, and find the band edges.", "caveats": ["Its base functional and its rule for d shells were kept here partly because the alternatives overshot measured gaps further, and this crystal may have been among those compared."]}, "values": {"band_gap_in_PBEsol-1/2_in_eV": 0.95, "excess_of_the_least_direct_gap_over_the_band_gap_in_PBEsol-1/2_in_eV": 0}, "structure": {"cell": {"a": 4.284, "c": 31}, "sites": [["Sb", "6c", 0, 0, 0.3971], ["Te", "3a", 0, 0, 0], ["Te", "6c", 0, 0, 0.2148]], "relaxed_in": "r²SCAN+rVV10", "starting_structure": "a measured one from the Crystallography Open Database"}, "notes_on_the_results": {"notes": ["Band gap in PBEsol-1/2, by VASP, on the structure that r²SCAN+rVV10 gave: 0.95 eV, direct, at Γ.", "In plain PBEsol, the valence top's projection on the atoms' orbitals is 69% Te p and 26% Sb s. Half an electron was taken from each of Te 5p and Sb 5s.", "The radii were scanned on a coarser k-mesh, where plain PBEsol gives a gap of 0.10 eV. With Te 5p's potential cut off at 1.79, 2.10 and 2.45 Å, the gap is 0.82, 0.96 and 0.80 eV, against 0.19 without it, so 2.09 Å was taken, at the peak of a curve through those. With Sb 5s's potential cut off at 0.83, 0.97 and 1.13 Å, the gap is 0.95, 0.96 and 0.94 eV, against 0.86 without it, so 0.95 Å was taken, at the peak of a curve through those.", "With the correction, the projection is 71% Te p and 25% Sb s at the valence top, and 67% Sb p and 24% Te s at the conduction bottom. The tin and lead chalcogenides that we tested have such a top too, and their gaps came out too wide by about 0.6 eV or more, partly for want of spin–orbit coupling.", "Band gap in r²SCAN+rVV10 itself, by our DFT code in the ground state: 0.29 eV, direct, at Γ."], "on_the_method": {"caveats": ["With the correction, the projection is 71% Te p and 25% Sb s at the valence top, and 67% Sb p and 24% Te s at the conduction bottom. The tin and lead chalcogenides that we tested have such a top too, and their gaps came out too wide by about 0.6 eV or more, partly for want of spin–orbit coupling."]}}, "run_times": {"this_calculation": ["VASP, PBEsol-1/2 ground state and band-edge search, with the coarser runs that choose the correction (5 atoms, 121 k-points): 2.5 min on 16 vCPUs (AMD EPYC)."]}}